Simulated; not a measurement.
{"formula": "Fe3SnC", "space_group": "Pm-3m", "property": "phonon-limited electrical resistivity", "method": {"name": "An attempt at harmonic phonons and their coupling to the electrons by linear response in r²SCAN, without spin–orbit coupling, and then at the Boltzmann equation, whose result our own script scales to the converged plasma energy", "program": "dft", "known_error": "In our tests it gave 0.35 to 1.6 times the measured resistivities of 37 compounds, and typically 0.85 times."}, "notes": ["The remaining notes are on the crystal's structure and ground state.", "r²SCAN puts the magnetic metals Cr, Fe and Co too low in energy beside many of their compounds, so one that has been made can seem unstable, most of all where that element is among its competing phases. r²SCAN puts grey tin, the reference for Sn, about 0.1 eV per atom too far below white tin, the metal (against the real difference in Mehl et al., arXiv:2010.07168). So a metal's formation energy can be about 0.1 eV too high for each Sn atom, as our fit to measured intermetallics also finds, with a wide scatter. That changes its energy above the hull only where elemental Sn is a competing phase.", "r²SCAN can give a metal moments that are too large, or that the real one lacks, and can choose the wrong order."], "caution": "Some of these results are doubtful; see the notes after them.", "values": {"resistivity_300K_microohm_cm": null}, "structure": {"cell": {"a": 3.929}, "sites": [["Fe", "3c", 0, 0.5, 0.5], ["Sn", "1a", 0, 0, 0], ["C", "1b", 0.5, 0.5, 0.5]], "relaxed_in": "r²SCAN", "starting_structure": "a calculated one from the Materials Project"}, "ground_state": {"method": "r²SCAN", "program": "dft", "energy_above_hull_meV_per_atom": 172, "magnetic_order": "antiferromagnetic"}, "notes_on_the_results": {"notes": ["No value is given. The ground state has moments, which a run in PBEsol didn't keep, and this calculation is of the crystal without them.", "The run's numbers follow all the same. They may be far off.", "The DFT code relaxed the crystal again in r²SCAN, where its volume is 10.0% smaller. Linear response gave its harmonic phonons and their coupling to the electrons, on a mesh that stands for a supercell 13 Å wide. The electrons' smearing of 0.4 eV, with which the phonons were calculated, can hide a weak charge-density wave. For the sums over the Fermi surface, the phonons and their coupling were interpolated onto a much denser mesh.", "By the Boltzmann equation, phonons give a perfect crystal 21.0 μΩ cm at 300 K.", "Carriers, in r²SCAN: a plasma energy of 3.08 eV, 0.48 states per eV per atom at the Fermi level, and a root mean square speed of 0.29 × 10⁶ m/s.", "Scattering: λ = 0.16, and λ_tr = 0.19 with each collision counted by how much it turns the current. Half of λ_tr comes from phonons under 29.4 meV. The lifetime, by Drude's formula, is 24.5 fs.", "In μΩ cm, the resistivity is 1207 λ_tr over the square of the plasma energy in eV, times 0.88 for how fully 300 K excites the phonons, and times 0.98 for the rest: the current favours the states that scatter least, and the bands change within kT of the Fermi level. With only the temperature and the phonons' excitation changed, as in Ziman's formula, it rises by 0.409% per K at 300 K, and falls to 1.70 μΩ cm at 77 K, where that formula errs high. Half of the resistivity at 77 K comes from phonons under 26.5 meV.", "The mean free path, weighted by the current, is 7.35 nm. A square wire 8 nm wide along an edge of the cubic cell would have 43.1 μΩ cm, if its walls scatter every electron diffusely. Wires in other directions may differ: in our two tests on cubic metals, they gave up to 7% more in NiAl, and about twice as much in ReO₃.", "By Drude's formula, the resistivity is scaled from the plasma energy on the Fermi surface's mesh to the converged one. The mean free path isn't scaled, and its change with the mesh isn't given. With an eighth of the points on the mesh for the Fermi surface, the resistivity comes out 1% lower, and the wire's differs by 1%. The full mesh's density of states is within 3% of the converged one. The phonons' own mesh wasn't refined.", "The remaining notes are on the crystal's structure and ground state.", "In its magnetic order, a distortion strains the crystal by up to 2.7%, which is averaged out in the structure that is given."]}, "run_times": {"this_property": ["r²SCAN single point, 2 runs (5 atoms): 4 s (128 k-points) and 6 s (1,458 k-points) on 4 vCPUs (AMD EPYC).", "r²SCAN relaxation (5 atoms, 686 k-points, 5 steps): 9 s on 4 vCPUs (AMD EPYC).", "r²SCAN DFPT electron–phonon coupling with its ground state, Boltzmann resistivity and Eliashberg equations (5 atoms, 864 k-points, 32-point q-mesh, 16,384-point fine k- and q-mesh): 9.1 min on 16 vCPUs (AMD EPYC).", "Together these used 2.5 vCPU-hours."]}}